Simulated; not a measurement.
{"formula": "Fe5Zn2B2", "space_group": "Cmce", "property": "electric field gradients and quadrupole couplings", "method": {"name": "r²SCAN", "program": "dft", "known_error": "In our tests on 74 crystals, none a known magnet or with a U, 83 quadrupole couplings lay typically 10% from the measured ones, but small ones can be far off, and in four salts with nearly degenerate d orbitals Fe's Mössbauer splittings were mostly 1.6 to 3 times too large."}, "notes": ["The gradients are for atoms at rest. Vzz is the tensor's principal value of largest size. A coupling is the size of eQVzz/h, for the isotope's tabulated quadrupole moment Q (Stone, IAEA, INDC(NDS)-0833, 2021). A site's number counts its element's sites in the structure's order.", "The gradients are those of the magnetic state, whose order, uneven filling of the orbitals or slight distortion can give a site a gradient or an asymmetry that the structure's symmetry forbids. Where it makes a site's atoms differ, the largest is given. An NQR line leaves out the hyperfine field of that order, which would split it.", "The remaining notes are on the crystal's structure and ground state.", "r²SCAN puts the magnetic metals Cr, Fe and Co too low in energy beside many of their compounds, so one that has been made can seem unstable, most of all where that element is among its competing phases.", "r²SCAN can give a metal moments that are too large, or that the real one lacks, and can choose the wrong order."], "caution": "Some of these results are doubtful; see the notes after them.", "structure": {"cell": {"a": 12.922, "b": 5.535, "c": 5.404}, "sites": [["Fe", "4a", 0, 0, 0], ["Fe", "16g", 0.106, 0.1776, 0.3224], ["Zn", "8d", 0.2301, 0, 0], ["B", "8f", 0, 0.1162, 0.6147]], "relaxed_in": "r²SCAN", "starting_structure": "a calculated one from the Alexandria database"}, "values": {"sites": {"Fe1": {"Vzz_1e21_V_per_m2": 1.06, "asymmetry": 0.42}, "Fe2": {"Vzz_1e21_V_per_m2": 4.06, "asymmetry": 0.47}, "Zn": {"Vzz_1e21_V_per_m2": 4.22, "asymmetry": 0.72, "isotope": "67Zn", "quadrupole_coupling_size_MHz": 12.4, "highest_NQR_line_MHz": 3.45}, "B": {"Vzz_1e21_V_per_m2": -0.07, "asymmetry": 0.06, "Vzz_axis": "at 26° to its shortest bond (to B)", "isotope": "11B", "quadrupole_coupling_size_MHz": 0.071, "highest_NQR_line_MHz": 0.036}}}, "ground_state": {"method": "r²SCAN", "program": "dft", "energy_above_hull_meV_per_atom": 121, "magnetic_order": "ferromagnetic"}, "notes_on_the_results": {"notes": ["Among the atoms of B, Vzz lies along 2 different directions.", "By Löwdin's projections, B's p orbital along the axis of Vzz holds 0.95 electrons, and the two across it 1.00 each on average. These counts move charge from anions to cations, so they compare only between sites with like neighbours, and to about 0.03 electron. In our tests an imbalance of under 0.2 electron followed the gradient poorly.", "At Fe1, Fe2 and Zn, a coarser mesh of k-points may change the gradient by up to a quarter, or by 0.04 × 10²¹ V/m² where it is small."]}, "run_times": {"this_property": ["r²SCAN single point with electric field gradients, 2 runs (18 atoms, spin-polarised): 39 s (972 k-points) and 50 s (504 k-points) on 16 vCPUs.", "r²SCAN single point (18 atoms, 504 k-points, spin-polarised): 68 s on 16 vCPUs (Intel Xeon).", "Together these used 42 vCPU-minutes."]}}